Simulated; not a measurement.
{"formula": "CuC6O4N8H4", "space_group": "P-1", "property": "relaxed structure and formation energy", "method": {"name": "r²SCAN+rVV10", "program": "dft", "known_error": "On molecular and organic crystals with hydrogen in our tests, none with a Hubbard U, it put 14 formation energies 0.1 eV per atom below their measured enthalpies, and made volumes 5% too small, on average. Its competing phases and elements may have used one too. Put on one zero, their energies agreed within 0.13 meV per atom in nine of ten, but about one magnetic run in fifty ended in another state."}, "notes": ["A learned potential took the relaxation's first steps, and DFT finished it. No distortion of lower symmetry was looked for, except any that an order of spins or orbitals brings, so the crystal may be unstable against one.", "The hull is built from a list of measured and predicted phases of these elements, in the same method. Most of those were relaxed by a learned potential and then loosely by DFT, which in a few left the potential's cell as it was.", "In our tests the cohesive energies of 22 transition metals missed by 0.4 eV per atom on average, and a compound carries its elements' errors in proportion.", "An organic compound can lie far above the hull and still keep, since its bonds change only over high barriers.", "A label such as C1 counts that element's sites, in the structure's order.", "The formation energy is relative to fcc Cu, graphite, O₂ molecules, N₂ molecules and H₂ molecules.", "Our list of phases has no other structure of this formula, so none was compared.", "r²SCAN binds monovalent Cu in oxides too weakly against divalent Cu and the metal, by about 0.1 eV for each Cu atom in our test against measurement. So it makes Cu₂O unstable against CuO and Cu, though the real one is stable.", "Its gap is called direct or indirect in the zone of the magnetic cell, which is twice as large as the crystal's primitive cell and folds its bands.", "Without a U, the gap in r²SCAN+rVV10 of a compound with moments on an open d shell can be several times too narrow.", "r²SCAN+rVV10 can choose the wrong magnetic order, or give one to a crystal that really has none."], "values": {"formation_energy_eV_per_atom": 0.071, "energy_above_hull_meV_per_atom": 574, "cohesive_energy_eV_per_atom": 4.69, "band_gap_eV": 1.74, "gap_is_direct": true, "least_direct_gap_eV": 1.74, "density_g_per_cm3": 2.14, "volume_Å3_per_atom": 10.65, "magnetic_order": "antiferromagnetic", "kind_of_order_is_decided_in_this_method": true, "net_moment_μB_per_formula_unit": 0.0, "dimensions_of_bonding": 2, "is_polar": false, "nearest_neighbours_Å": {"C–H": 1.08, "C–N": 1.16, "O–N": 1.22, "Cu–N": 1.94}, "neighbours": {"Cu": "4 N (2 at 1.94 and 2 at 2.02 Å) and 2 O at 2.40 Å [CuN₄O₂ octahedron, uneven bonds, angles 84 to 96°]", "C1 and C2": "1 H at 1.08 Å, 1 N at 1.33 Å and 1 C at 1.38 Å (N–C–C 121°)", "C3": "2 N at 1.16 and 1.30 Å (174° apart)", "O1": "1 N at 1.22 Å", "O2": "1 N at 1.25 Å and 1 Cu at 2.40 Å (N–O–Cu 128°)", "N1": "2 C at 1.33 Å (118° apart) and 1 Cu at 2.02 Å", "N2": "1 C at 1.16 Å and 1 Cu at 1.94 Å (C–N–Cu 159°)", "N3": "1 C at 1.30 Å and 1 N at 1.36 Å (C–N–N 113°)", "N4": "2 O at 1.22 and 1.25 Å and 1 N at 1.36 Å", "H1 and H2": "1 C at 1.08 Å"}, "lowest_mixture_of_other_formulas": [{"formula": "C3H3O3N3", "space_group": "C2/c", "share_of_atoms": 0.696, "formation_energy_eV_per_atom": -0.711, "structure_is_from": "the Materials Project"}, {"formula": "N2", "space_group": "P4_2/mnm", "share_of_atoms": 0.174, "formation_energy_eV_per_atom": -0.047, "structure_is_from": "the Materials Project"}, {"formula": "C", "share_of_atoms": 0.087}, {"formula": "Cu", "share_of_atoms": 0.043}], "energy_above_that_mixture_meV_per_atom": 574}, "measured": ["Measured at 123 K: a = 6.327 Å, b = 6.853 Å, c = 6.906 Å, α = 112.86°, β = 102.78° and γ = 103.17° (Kutasi et al., CrystEngComm, 2009; COD 7201188). The relaxed volume is 2.9% smaller. In the measured cell, the relaxed fractional coordinates put every atom but H within 0.11 Å of its measured place, and every H within 0.21 Å. A measured place of H is often rough, above all where it was found with X-rays, which hardly see H and put it too near the atom that it is bonded to.", "Measured: volume 10.96 Å³/atom (123 K, diffraction)."], "structure": {"cell": {"a": 6.283, "b": 6.791, "c": 6.766, "alpha": 111.32, "beta": 102.53, "gamma": 104.42}, "sites": [["Cu", "1a", 0, 0, 0], ["C", "2i", 0.1714, 0.4228, 0.9679], ["C", "2i", 0.1738, 0.6256, 0.9633], ["C", "2i", 0.2136, 0.867, 0.6295], ["O", "2i", 0.3999, 0.3163, 0.5746], ["O", "2i", 0.4053, 0.169, 0.2316], ["N", "2i", 0.0018, 0.7012, 0.995], ["N", "2i", 0.1218, 0.9454, 0.7534], ["N", "2i", 0.2982, 0.7786, 0.4745], ["N", "2i", 0.4926, 0.236, 0.44], ["H", "2i", 0.3082, 0.3584, 0.939], ["H", "2i", 0.316, 0.7276, 0.9355]], "relaxed_in": "r²SCAN+rVV10", "before_relaxation": {"source": "a measured one from the Crystallography Open Database", "space_group": "P-1", "cell": {"a": 6.327, "b": 6.853, "c": 6.906, "alpha": 112.86, "beta": 102.78, "gamma": 103.17}, "sites": [["Cu", "1a", 0, 0, 0], ["C", "2i", 0.1677, 0.4183, 0.9647], ["C", "2i", 0.1702, 0.6198, 0.9623], ["C", "2i", 0.2192, 0.8628, 0.6321], ["O", "2i", 0.3909, 0.31, 0.5735], ["O", "2i", 0.401, 0.1651, 0.2333], ["N", "2i", 0.0019, 0.7016, 0.9979], ["N", "2i", 0.1281, 0.9342, 0.7563], ["N", "2i", 0.3032, 0.7772, 0.4734], ["N", "2i", 0.4875, 0.2334, 0.4412], ["H", "2i", 0.2896, 0.3642, 0.9392], ["H", "2i", 0.2934, 0.7012, 0.935]]}}, "notes_on_the_results": {"notes": ["The strongest bonds, judged by their lengths, form layers, and the shortest contact between those is O–H at 2.58 Å. Between atoms other than H it is O–N at 2.99 Å."]}, "run_times": {"relaxation_and_ground_state": ["The learned potential PET-MAD, first guess at the structure, which DFT may not use (23 atoms): 19 s on 4 vCPUs (AMD EPYC).", "r²SCAN+rVV10 single point, 13 runs: from 7 s (23 atoms, 48 k-points, light settings) to 14 s (46 atoms, 24 k-points, spin-polarised, light settings) on 16 vCPUs, summing to 2.4 min.", "r²SCAN+rVV10 relaxation, 4 runs (spin-polarised): from 23 s (23 atoms, 180 k-points, 2 steps) to 60 s (46 atoms, 105 k-points, 3 steps) on 16 vCPUs (AMD EPYC), summing to 2.5 min.", "r²SCAN+rVV10 single point with band energies, 2 runs (46 atoms, 105 k-points, spin-polarised): 51 s (bands at 46 k-points) and 68 s (bands at 111 k-points) on 16 vCPUs (AMD EPYC).", "Together these used 1.8 vCPU-hours."]}}